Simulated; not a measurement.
{"material": "amorphous Al₇₆Zr₂₄ oxynitride with 40% N", "family": "silicate glasses and oxynitrides", "design": {"base": "Al", "second": "Zr", "second_percent": 24, "third": null, "third_percent": 0, "fourth": null, "fourth_percent": 0, "nitrogen": 40}, "nominal_atomic_percent": {"Al": 32.34, "N": 22.98, "O": 34.47, "Zr": 10.21}, "method": "One cell of this glass, which learned potentials quenched from the melt and DFT then relaxed. One cell's values scatter about the glass's. Springs kept the hot anions from pairing. So fast a quench leaves more disorder than a real glass has, and the composition may really crystallise or unmix. VASP then calculated the cells in r²SCAN+rVV10 at one k-point, without spin. A cell counts as relaxed if no force is over 0.15 eV/Å. A learned potential proposes how the ions follow a strain or a field, and directions in which it slides are pinned. That can leave one cell's modulus a fifth too high. The moduli are Voigt's averages, an upper bound. Neighbours are counted within 1.32 times the cation's usual distance to its three nearest anions, and their means are over the cations. The mean bond length averages each kind of bond's median. The formation energy is from the elements' crystals and molecules, whose runs had their own cutoff and k-meshes, with no correction. The electrons' responses are plain r²SCAN's. The spectrum is of independent electrons on a finer mesh, with the empty bands raised by HSE06's shift. Tauc's line is fitted where α is 30,000 to 200,000 per cm, and no gap is given where it ends well below the cells' lowest transitions. The index is at 633 nm, from ε∞ in a finite field, with that spectrum's dispersion.", "check_against_measurements": {"summary": "Against measurements on dense films and bulk glasses of oxides and oxynitrides, this method's mean error, and its root-mean-square error in a change, were: density 1% low and 5% (45 cases); Young's modulus 18% low and 21% (29 cases); index 1% high and 3% (34 cases); dielectric constant κ 3% low and 37% (76 cases); Tauc gap 13% low and 23% (31 cases, and 1 with no value). Over amorphous materials of all sorts, they were 1% high and 2% for 50 bond lengths, and 1% high and 13% for 53 coordination numbers. No formation energy or thermal conductivity was compared.", "properties": {"density": {"bar": "met", "least_change_taken_as_resolved": "12%"}, "Young's modulus": {"bar": "missed, with an error in a change of 21% (23% among films), against a bar of 11% and 64% for predicting no change", "least_change_taken_as_resolved": "26%"}, "refractive index": {"bar": "missed, with an error in a change of 4.1% among films, against a bar of 3.5% and 19% for predicting no change", "least_change_taken_as_resolved": "7%"}, "dielectric constant κ": {"bar": "missed, with an error in a change of 37% (45% among films), against a bar of 15% and 90% for predicting no change", "least_change_taken_as_resolved": "45%"}, "Tauc gap": {"bar": "missed, with an error in a change of 23%, against a bar of 9% and 39% for predicting no change", "least_change_taken_as_resolved": "26%"}, "mean bond length": {"bar": "missed, with an error in a change of 2.7% among films, against a bar of 2% and 22% for predicting no change", "least_change_taken_as_resolved": "4%"}, "mean coordination number": {"bar": "missed, with an error in a change of 13% (15% among films), against a bar of 10% and 69% for predicting no change", "least_change_taken_as_resolved": "17%"}}}, "atoms_in_the_cell": {"Al": 33, "N": 23, "O": 35, "Zr": 10}, "density_g_per_cm3": 3.915, "youngs_modulus_gpa": 179.057, "mean_coordination": 4.674, "mean_bond_length_angstrom": 1.936, "formation_energy_ev_per_atom": -2.495, "static_dielectric_constant": 13.477, "refractive_index": 2.059, "tauc_gap_ev": 4.123, "bulk_modulus_gpa": 146.0, "shear_modulus_gpa": 69.102, "electronic_dielectric_constant": 4.085, "hse06_gap_between_levels_at_gamma_ev": 4.237, "failures": [], "structure_from_the_learned_potential": {"cubic_cell_side_angstrom": 10.451, "positions_angstrom": {"Al": [[10.215, 2.779, 2.144], [4.339, 10.096, 4.685], [6.817, 5.802, 5.109], [6.968, 1.86, 0.349], [0.608, 0.107, 2.792], [9.668, 7.251, 9.611], [8.117, 3.132, 6.628], [2.109, 4.74, 3.937], [0.892, 3.193, 6.307], [8.276, 4.453, 10.397], [9.575, 8.421, 3.928], [7.322, 10.419, 8.876], [4.541, 10.257, 7.691], [1.099, 5.956, 6.967], [7.777, 8.462, 6.955], [2.766, 1.502, 6.978], [6.598, 8.579, 4.278], [6.258, 0.861, 6.082], [3.278, 0.231, 1.735], [7.069, 3.917, 2.728], [6.107, 3.262, 8.397], [1.675, 10.159, 8.904], [8.597, 5.458, 7.63], [8.046, 6.776, 2.195], [4.966, 3.455, 5.243], [0.917, 4.81, 0.832], [9.748, 0.201, 0.11], [6.914, 7.152, 9.677], [2.921, 4.524, 8.508], [0.309, 8.349, 6.82], [2.367, 1.738, 4.149], [2.222, 7.884, 4.396], [4.309, 3.009, 2.678]], "N": [[0.89, 4.733, 5.394], [5.348, 6.796, 8.696], [2.148, 3.101, 7.607], [0.89, 8.686, 3.238], [6.341, 9.991, 7.404], [8.689, 3.087, 3.269], [6.853, 5.688, 3.197], [9.895, 3.615, 0.416], [6.564, 7.515, 5.771], [7.803, 3.972, 8.541], [9.284, 8.713, 5.771], [5.805, 1.736, 9.42], [3.327, 3.321, 4.247], [7.911, 8.635, 2.871], [0.816, 4.447, 2.632], [6.253, 10.39, 4.451], [8.263, 4.84, 5.86], [4.274, 0.891, 6.136], [3.229, 0.321, 3.495], [8.22, 6.284, 0.364], [8.222, 7.162, 8.285], [3.184, 0.706, 8.642], [2.064, 3.967, 10.065]], "O": [[2.816, 5.921, 7.492], [9.722, 0.203, 4.167], [5.238, 8.275, 3.125], [9.644, 0.853, 1.765], [3.663, 8.53, 5.233], [1.006, 9.92, 7.248], [0.479, 6.456, 0.312], [10.352, 4.875, 7.949], [4.549, 3.945, 8.766], [2.125, 8.71, 9.781], [8.802, 10.059, 7.885], [3.832, 1.906, 1.364], [6.757, 0.846, 1.772], [1.277, 7.337, 5.781], [4.506, 4.512, 1.861], [4.39, 9.706, 0.751], [5.715, 7.297, 0.814], [6.138, 2.8, 6.595], [1.623, 10.277, 1.27], [9.845, 2.482, 7.021], [3.11, 7.102, 1.07], [5.867, 2.923, 3.668], [9.96, 8.871, 0.058], [1.049, 1.84, 3.008], [6.938, 9.063, 10.041], [8.284, 1.012, 9.979], [1.421, 1.546, 5.669], [2.916, 6.339, 3.708], [0.401, 7.27, 8.15], [3.821, 8.675, 7.891], [0.517, 0.969, 9.5], [7.09, 3.52, 0.964], [7.987, 1.505, 5.715], [9.462, 6.663, 3.348], [5.208, 5.159, 5.638]], "Zr": [[7.948, 1.009, 3.506], [9.776, 0.378, 6.279], [4.621, 6.397, 2.359], [0.34, 3.06, 9.089], [9.679, 4.848, 4.114], [3.79, 2.279, 9.82], [4.624, 7.056, 6.857], [4.097, 8.014, 9.894], [6.283, 9.268, 1.555], [1.294, 8.125, 1.13]]}}, "structure_relaxed_by_dft": {"cubic_cell_side_angstrom": 10.443, "positions_angstrom": {"Al": [[10.207, 2.781, 2.138], [4.334, 10.1, 4.696], [6.806, 5.8, 5.104], [6.951, 1.853, 0.35], [0.605, 0.108, 2.785], [9.655, 7.244, 9.606], [8.11, 3.138, 6.624], [2.106, 4.743, 3.938], [0.887, 3.195, 6.304], [8.272, 4.446, 10.385], [9.567, 8.429, 3.933], [7.319, 10.414, 8.863], [4.556, 10.267, 7.702], [1.088, 5.963, 6.961], [7.761, 8.464, 6.96], [2.748, 1.488, 6.978], [6.591, 8.575, 4.268], [6.259, 0.869, 6.076], [3.277, 0.22, 1.731], [7.053, 3.91, 2.72], [6.103, 3.263, 8.39], [1.681, 10.152, 8.904], [8.592, 5.46, 7.625], [8.04, 6.777, 2.197], [4.95, 3.441, 5.247], [0.933, 4.805, 0.831], [9.734, 0.201, 0.103], [6.904, 7.13, 9.666], [2.917, 4.51, 8.5], [0.302, 8.359, 6.822], [2.357, 1.737, 4.144], [2.223, 7.884, 4.392], [4.311, 3.005, 2.678]], "N": [[0.887, 4.738, 5.391], [5.337, 6.778, 8.683], [2.138, 3.089, 7.605], [0.893, 8.685, 3.234], [6.351, 9.982, 7.386], [8.675, 3.077, 3.256], [6.854, 5.682, 3.195], [9.894, 3.609, 0.415], [6.553, 7.513, 5.763], [7.797, 3.977, 8.532], [9.264, 8.716, 5.774], [5.801, 1.725, 9.397], [3.321, 3.318, 4.238], [7.91, 8.638, 2.865], [0.813, 4.453, 2.633], [6.25, 10.384, 4.452], [8.259, 4.85, 5.855], [4.278, 0.911, 6.141], [3.214, 0.309, 3.495], [8.216, 6.276, 0.366], [8.214, 7.156, 8.281], [3.187, 0.712, 8.644], [2.082, 3.958, 10.07]], "O": [[2.804, 5.907, 7.484], [9.711, 0.181, 4.159], [5.245, 8.254, 3.109], [9.631, 0.834, 1.764], [3.67, 8.523, 5.235], [1.022, 9.926, 7.243], [0.472, 6.446, 0.313], [10.345, 4.877, 7.944], [4.545, 3.936, 8.751], [2.121, 8.696, 9.765], [8.813, 10.06, 7.886], [3.834, 1.897, 1.372], [6.737, 0.837, 1.767], [1.26, 7.344, 5.768], [4.543, 4.496, 1.854], [4.384, 9.687, 0.756], [5.714, 7.278, 0.8], [6.146, 2.802, 6.588], [1.622, 10.272, 1.263], [9.832, 2.488, 7.026], [3.099, 7.087, 1.079], [5.865, 2.909, 3.675], [9.947, 8.864, 0.056], [1.04, 1.841, 3.007], [6.923, 9.045, 10.014], [8.268, 1.007, 9.979], [1.411, 1.55, 5.66], [2.928, 6.335, 3.718], [0.396, 7.273, 8.144], [3.844, 8.683, 7.895], [0.516, 0.968, 9.493], [7.094, 3.51, 0.96], [7.987, 1.513, 5.706], [9.446, 6.668, 3.362], [5.201, 5.148, 5.628]], "Zr": [[7.933, 0.996, 3.494], [9.761, 0.39, 6.269], [4.625, 6.385, 2.358], [0.343, 3.06, 9.08], [9.666, 4.842, 4.109], [3.783, 2.28, 9.824], [4.613, 7.058, 6.832], [4.084, 7.977, 9.874], [6.281, 9.249, 1.53], [1.288, 8.119, 1.124]]}}, "run_times": ["melt and quench on the learned potential PET-MAD-S 1.6 (with VASP's single points, to correct its pressure), 6 runs (99 to 101 atoms): 5,916 to 6,649 s each on 4 vCPUs (AMD EPYC).", "r²SCAN+rVV10 relaxation in VASP, 6 runs (99 to 101 atoms): 161 to 403 s each on 16 vCPUs (AMD EPYC, Intel Xeon).", "r²SCAN response to a field in VASP, 4 runs (99 to 101 atoms): 703 to 1,583 s each on 16 vCPUs (AMD EPYC, Intel Xeon).", "r²SCAN+rVV10 force constants in VASP, 4 runs (99 to 101 atoms): 479 to 611 s each on 16 vCPUs (AMD EPYC).", "r²SCAN+rVV10 elastic constants in VASP, 6 runs (99 to 101 atoms): 458 to 905 s each on 16 vCPUs (AMD EPYC, Intel Xeon).", "HSE06 levels in VASP, 4 runs (99 to 101 atoms): 125 to 179 s each on 16 vCPUs (AMD EPYC, Intel Xeon).", "r²SCAN optical spectrum in VASP, 4 runs (99 to 101 atoms): 424 to 707 s each on 16 vCPUs (AMD EPYC, Intel Xeon)."]}